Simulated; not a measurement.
{"formula": "La3Ni7Zn2", "space_group": "R-3m", "property": "optical response and colour of a metal", "method": {"name": "r²SCAN", "program": "dft", "known_error": "In our tests on 21 metals, its reflectance near 633 nm missed the measured one by 4 percentage points in the median, but by 19 to 28 in copper, TiN and AuAl₂, and in an earlier test by 38 in VN."}, "notes": ["The spectrum is that of independent particles, without local fields or spin–orbit coupling. The free electrons' damping isn't calculated, but taken as 0.1 eV. The transitions between bands are smeared by 0.1 eV, and their lifetimes, which would smooth peaks and dips, are left out.", "A reflectance is a flat surface's at normal incidence, and the colour is that of its mirror reflection in daylight. They and ε are means over polarisations. The film is free-standing and has that mean ε, and the sunlight is AM1.5G. The sphere is far smaller than the wavelength, and a value for a range is a mean over photon energy.", "r²SCAN misplaces the f levels of La, so the transitions from or to them are unreliable.", "The lowest plasmon is taken as the first energy at which ε₁ rises through zero with an ε₂ under 2, or under 5 if that zero is sharp. The strongest peak of energy loss can lie far higher. Over 8 eV ε₁ often grazes zero, so the plasmon can be many eV wide, and another zero could have counted. Its energy hasn't been tested against measurement."], "structure": {"cell": {"a": 5.186, "c": 24.349}, "sites": [["La", "3a", 0, 0, 0], ["La", "6c", 0, 0, 0.1401], ["Ni", "3b", 0, 0, 0.5], ["Ni", "18h", 0.1626, 0.8374, 0.4146], ["Zn", "6c", 0, 0, 0.3313]], "relaxed_in": "r²SCAN", "starting_structure": "a calculated one from the Alexandria database"}, "values": {"unscreened_plasma_energy_of_free_electrons_eV": 3.14, "least_unscreened_plasma_energy_over_polarisations_eV": 2.44, "polarisation_of_plasmon_and_onset": "along c", "lowest_plasmon_eV": 11.92, "interband_onset_eV": null, "reflectance_percent": {"450 nm": 54, "550 nm": 54, "633 nm": 59, "650 nm": 60}, "permittivity_at_633_nm": {"ε1": -4.1, "ε2": 21}, "interband_ε2": {"0.5 eV": 74, "0.75 eV": 53, "1 eV": 41, "1.25 eV": 43, "1.5 eV": 34, "2 eV": 20, "3 eV": 16, "5 eV": 6.5}, "plasmonic_quality_−ε1/ε2_at_633_nm": 0.2, "colour_CIELAB": {"L*": 79, "a*": 3, "b*": 1, "C*": 3}, "sunlight_absorbed_by_an_opaque_piece_percent": 39, "daylight_through_a_10_nm_film_percent": 23, "width_of_hyperbolic_range_eV": 0.0, "absorption_of_a_small_sphere_in_water_um2_per_um3": {"400 to 700 nm": 14, "700 to 1350 nm": 4.0}, "mean_interband_ε2_from_800_to_2500_nm": 47}, "ground_state": {"method": "r²SCAN", "program": "dft", "energy_above_hull_meV_per_atom": 22, "magnetic_order": "none"}, "notes_on_the_results": {"notes": ["The free electrons' plasma energy is 3.14 eV (2.4 across c and 4.2 along c). The plasmon is given for light polarised along c, where the crystal conducts best. With the transitions between bands, the lowest plasmon lies at 11.92 eV, where that polarisation's ε₁ rises through zero and ε₂, with the free electrons' part, is 1.2.", "For light polarised along c, the ε₂ of the transitions between bands is already over 1 at 0.3 eV, the lowest energy that is looked at, so no onset is given. A clear window, in which it stays under 1 just above the plasmon, is looked for only where the plasmon lies under 5 eV.", "At 633 nm, depending on the polarisation, it reflects 56% across c and 65% along c, a contrast of 9 points.", "The absorption of a small sphere of it in water has no strong, clear peak between 0.5 and 5 eV, but rises to 81 μm² per μm³ by 5 eV. The sphere's plasmon needs ε₁ near −3.5 and a small ε₂.", "From 0.50 eV to 1.43 eV, ε₁ is negative for one polarisation and positive for another, and that is the widest of several such stretches. But to count as hyperbolic it has to be larger in size than ε₂ in both, and no such range is 0.05 eV wide. Within that stretch it comes nearest at 1.05 eV, where ε is 11 + 38i across c and −14 + 46i along c."]}, "run_times": {"this_property": ["r²SCAN single point with independent-particle optics (12 atoms, 338 k-points, 169-point k-mesh for the optics, 224 bands, k·p interpolation between the k-points): 1.8 min on 4 vCPUs (AMD EPYC)."]}}